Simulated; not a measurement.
{"formula": "In2AsP", "space_group": "P-4m2", "property": "point defect", "of": {"defect": "P vacancy"}, "method": {"name": "DD-RSH-CAM supercell at one k-point, with the atoms held where r²SCAN+rVV10 left them after a search in PBEsol, and corrected for its size", "program": "VASP 6.6.1, with our DFT code for the band gap and the permittivities, and pydefect 0.10.1 for the correction", "known_error": "Seven anion vacancies' levels were 0.2 eV from measured ones on average."}, "notes": ["Charges from +3 to −3 were calculated, in a supercell of 48 atoms whose images lie 11.2 Å apart. There, at one mean-value k-point, away from Γ, VASP relaxed 20 defect structures with PBEsol, and then, with r²SCAN+rVV10, the best at each charge that the defect held. A relaxation stops, often at its first step in the second functional, once it is predicted to gain under 4 meV more in the first or 8 meV in the second, and that gain is counted. One that runs out of steps may have up to 50 meV left. The size correction (after Kumagai and Oba) uses a static permittivity of 13.9 to 14.0 by axis."], "caution": "Some of these results are doubtful; see the notes after them.", "values": {"host_band_gap_eV": 0.93, "stable_charges": [3, 1, -1], "further_charges_may_be_stable": true, "transition_levels": [{"charges": "+3/+1", "above_valence_band_eV": 0.13, "below_conduction_band_eV": 0.8}, {"charges": "+1/-1", "above_valence_band_eV": 0.88, "below_conduction_band_eV": 0.05}]}, "structure": {"cell": {"a": 4.231, "c": 5.98}, "sites": [["In", "2g", 0, 0.5, 0.2578], ["As", "1a", 0, 0, 0], ["P", "1c", 0.5, 0.5, 0.5]], "relaxed_in": "r²SCAN+rVV10", "starting_structure": "a calculated one from the Materials Project"}, "ground_state": {"method": "r²SCAN+rVV10", "program": "our DFT code", "energy_above_hull_meV_per_atom": 5, "magnetic_order": "none"}, "notes_on_the_results": {"notes": ["VASP then ran DD-RSH-CAM on five of the defect's structures and on the perfect cell, with the atoms held. Those are the states that were stable in r²SCAN or might become so, and the hybrid hasn't tested any other charge. The valence-band top is the perfect cell's highest level, moved by r²SCAN's step from its k-point to the true top, and the gap of 0.9 eV is DD-RSH-CAM's by our DFT code. DD-RSH-CAM's share of exact exchange falls from 100% at short range to 9% at long range, which is the inverse of the crystal's electronic permittivity, and is half way between at 0.4 Å.", "As the Fermi level rises through the gap, the defect's charge goes from +3 to +1, then −1. (+3/+1) lies 0.13 eV above the valence-band top and 0.80 eV below the conduction-band bottom. It takes more than one electron at once (negative U), and there the charge +2 lies 0.23 eV higher. (+1/−1) lies 0.88 eV above the valence-band top and 0.05 eV below the conduction-band bottom. It takes more than one electron at once, but there the charge 0 lies 0.05 eV higher by a hydrogen-like estimate, so near that a negative U isn't shown.", "Counting from the valence-band top, the study from r²SCAN+rVV10's energies, in HSE06's gap of 0.9 eV, has (+1/−1) at 0.71 eV. That puts (+1/−1) 0.18 eV below HSE06's conduction-band bottom.", "At a charge of +3, its 4 nearest In (at first 2.56 Å away) move about 0.55 Å outwards. At a charge of +1, its 4 nearest In (at first 2.56 Å away) move by up to 0.5 Å outwards and 0.5 Å inwards. At a charge of −1, its 4 nearest In (at first 2.56 Å away) move about 0.35 Å inwards.", "That near the valence-band top, and at so high a charge, (+3/+1) may not lie in the gap at all, given the error of the correction for the cell's size.", "The level (+1/−1) lies so near the conduction-band bottom that the charge −1 may not be stable.", "Another form of this crystal is 3 meV per atom lower, so this one may be unstable to a distortion that this supercell can't hold.", "The remaining notes are on the crystal's structure and ground state.", "At its size, the gap in r²SCAN+rVV10 is typically 20 to 40% too narrow, by our tests, and can be under half the real one."]}, "run_times": {"this_property": ["Our DFT code, r²SCAN DFPT permittivity and Born charges with their ground state (4 atoms, 392 k-points, further k-points of its own for the field's response): 71 s on 4 vCPUs (AMD EPYC).", "Our DFT code, RPA@r²SCAN dielectric matrix at one q-point with its ground state (4 atoms, 4 k-points, 961 empty bands, 150 eV screening cutoff): 8 s on 16 vCPUs (AMD EPYC).", "Our DFT code, DD-RSH-CAM single point (4 atoms, 245 k-points): 38 s on 16 vCPUs (AMD EPYC).", "Our DFT code, r²SCAN single point, 2 runs (4 atoms): 4 s (96 k-points) and 6 s (392 k-points) on 4 vCPUs (AMD EPYC).", "Our DFT code, r²SCAN single point with band energies, 3 runs (4 atoms): from 6 s (216 k-points, bands at 3 k-points) to 10 s (216 k-points, bands at 123 k-points) on 4 vCPUs (AMD EPYC), summing to 22 s.", "Our DFT code, HSE06 single point (4 atoms, 245 k-points): 21 s on 16 vCPUs (AMD EPYC).", "Our DFT code, r²SCAN DFPT Γ-point phonons, permittivity and Born charges with their ground state (4 atoms, 392 k-points, further k-points of its own for the field's response): 32 s on 16 vCPUs (AMD EPYC).", "pydefect, finite-size charge corrections, 27 runs: 1 to 3 s each on 4 vCPUs (AMD EPYC), summing to 56 s.", "Its runs, timed or not, include those on the perfect crystal, and the semilocal search for the defect's structures."]}}